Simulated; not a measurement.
{"formula": "SrPdAgGa2", "space_group": "P4/nmm", "property": "optical response and colour of a metal", "method": {"name": "r²SCAN", "program": "dft", "known_error": "In our tests on 21 metals, its reflectance near 633 nm missed the measured one by 4 percentage points in the median, but by 19 to 28 in copper, TiN and AuAl₂, and in an earlier test by 38 in VN."}, "notes": ["The spectrum is that of independent particles, without local fields or spin–orbit coupling. The free electrons' damping isn't calculated, but taken as 0.1 eV. The transitions between bands are smeared by 0.1 eV, and their lifetimes, which would smooth peaks and dips, are left out.", "A reflectance is a flat surface's at normal incidence, and the colour is that of its mirror reflection in daylight. They and ε are means over polarisations. The film is free-standing and has that mean ε, and the sunlight is AM1.5G. The sphere is far smaller than the wavelength, and a value for a range is a mean over photon energy.", "r²SCAN puts the filled d bands of Ag too high, so any transitions from them begin too low, in a true metal by some tenths of an eV.", "The lowest plasmon is taken as the first energy at which ε₁ rises through zero with an ε₂ under 2, or under 5 if that zero is sharp. The strongest peak of energy loss can lie far higher. Over 8 eV ε₁ often grazes zero, so the plasmon can be many eV wide, and another zero could have counted. Its energy hasn't been tested against measurement."], "structure": {"origin_choice": 2, "cell": {"a": 4.422, "c": 10.727}, "sites": [["Sr", "2c", 0.25, 0.25, 0.2433], ["Pd", "2a", 0.75, 0.25, 0], ["Ag", "2c", 0.25, 0.25, 0.6411], ["Ga", "2b", 0.75, 0.25, 0.5], ["Ga", "2c", 0.25, 0.25, 0.8889]], "relaxed_in": "r²SCAN", "starting_structure": "a calculated one from the Open Quantum Materials Database"}, "values": {"unscreened_plasma_energy_of_free_electrons_eV": 5.46, "least_unscreened_plasma_energy_over_polarisations_eV": 3.96, "polarisation_of_plasmon_and_onset": "across c", "lowest_plasmon_eV": 11.73, "interband_onset_eV": null, "reflectance_percent": {"450 nm": 58, "550 nm": 74, "633 nm": 76, "650 nm": 76}, "permittivity_at_633_nm": {"ε1": -15, "ε2": 11}, "interband_ε2": {"0.5 eV": 40, "0.75 eV": 48, "1 eV": 46, "1.25 eV": 33, "1.5 eV": 22, "2 eV": 9.7, "3 eV": 4.8, "5 eV": 6.4}, "plasmonic_quality_−ε1/ε2_at_633_nm": 1.4, "colour_CIELAB": {"L*": 88, "a*": -2, "b*": 12, "C*": 12}, "sunlight_absorbed_by_an_opaque_piece_percent": 27, "daylight_through_a_10_nm_film_percent": 39, "width_of_hyperbolic_range_eV": 0.0, "absorption_of_a_small_sphere_in_water_um2_per_um3": {"400 to 700 nm": 30, "700 to 1350 nm": 3.2}, "mean_interband_ε2_from_800_to_2500_nm": 39}, "ground_state": {"method": "r²SCAN", "program": "dft", "energy_above_hull_meV_per_atom": 51, "magnetic_order": "none"}, "notes_on_the_results": {"notes": ["The free electrons' plasma energy is 5.46 eV (6.1 across c and 4.0 along c). The plasmon is given for light polarised across c, where the crystal conducts best. That polarisation's ε₁ first rises through zero at 6.21 eV, but with an ε₂ of 3.0 that is too damped to count as a plasmon. With such a loss a zero counts only if its width is under a fifth of its energy, and this one's width is 3.20 eV. The lowest zero that is sharp, or has little loss, is the plasmon at 11.73 eV.", "Up to 8 eV, the mean ε₂ of the transitions between bands has local peaks of 55 at 0.9 eV and 6.5 at 4.9 eV. For light polarised across c, the ε₂ of the transitions between bands is already over 1 at 0.3 eV, the lowest energy that is looked at, so no onset is given. A clear window, in which it stays under 1 just above the plasmon, is looked for only where the plasmon lies under 5 eV.", "At 633 nm, depending on the polarisation, it reflects 77% across c and 74% along c, a contrast of 3 points.", "Between 0.5 and 5 eV, a small sphere of it in water absorbs with its most prominent peak at 3.48 eV, where its cross-section for each volume is 87 μm² per μm³ and ε is −3.1 + 3.4i for the polarisation that absorbs most. The sphere's plasmon needs ε₁ near −3.5 and a small ε₂.", "From 3.14 eV to 4.91 eV, ε₁ is negative for one polarisation and positive for another, and that is the widest of several such stretches. But to count as hyperbolic it has to be larger in size than ε₂ in both, and no such range is 0.05 eV wide. Within that stretch it comes nearest at 3.78 eV, where ε is −1.5 + 3.3i across c and 2.1 + 4.4i along c."]}, "run_times": {"this_property": ["r²SCAN single point with independent-particle optics (10 atoms, 294 k-points, 147-point k-mesh for the optics, 158 bands, k·p interpolation between the k-points): 90 s on 4 vCPUs (AMD EPYC)."]}}